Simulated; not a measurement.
{"formula": "Ba2MnS4", "space_group": "I4/mmm", "property": "plasma frequency and Fermi velocity", "method": {"name": "r²SCAN+rVV10", "program": "The DFT code and BoltzTraP2 26.3.1", "known_error": "In our tests on 28 metals, its plasma frequencies missed the measured ones by 13% in the median and were mostly too high, most of all in the magnets Fe and FeSn, at 1.7 and 2.6 times the measured."}, "notes": ["BoltzTraP2 interpolated the bands from 16422 irreducible k-points. The sums over the Fermi surface are at 300 K, without spin–orbit coupling. The plasma frequency is Drude's, unscreened. All electrons are taken to have one mean free path λ, which isn't calculated. Correlations that make electrons heavier are left out.", "These are the figures of the magnetic order that is given, and can change much with that order.", "The remaining notes are on the crystal's structure and ground state.", "Without a U, r²SCAN+rVV10 can turn an insulating sulfide or selenide with moments into a metal, as r²SCAN did GaV₄S₈ in our tests, though most such metals had no gap in HSE06 either.", "r²SCAN+rVV10 can give a metal moments that are too large, or that the real one lacks, and can choose the wrong order."], "values": {"plasma_frequency_eV": 2.2, "rms_fermi_velocity_1e5_m_per_s": 2.54, "resistivity_times_mean_free_path_1e-16_ohm_m2": 34.8, "lowest_plasma_frequency_eV": 1.21, "highest_plasma_frequency_eV": 2.56, "resistivity_times_mean_free_path_along_best_axis_1e-16_ohm_m2": 29.1, "resistivity_times_mean_free_path_along_worst_axis_1e-16_ohm_m2": 57.7, "spin_polarisation_of_current_percent": 76}, "structure": {"cell": {"a": 4.719, "c": 15.455}, "sites": [["Ba", "4e", 0, 0, 0.3587], ["Mn", "2a", 0, 0, 0], ["S", "4c", 0, 0.5, 0], ["S", "4e", 0, 0, 0.1568]], "relaxed_in": "r²SCAN+rVV10", "starting_structure": "a calculated one from the Alexandria database"}, "ground_state": {"method": "r²SCAN+rVV10", "program": "dft", "energy_above_hull_meV_per_atom": 57, "magnetic_order": "ferromagnetic"}, "notes_on_the_results": {"notes": ["The plasma frequency is 2.56 eV in the ab plane and 1.21 along c, with a root mean square of 2.20.", "The resistivity times λ is 29.1 × 10⁻¹⁶ Ω m² in the ab plane and 57.7 along c, with a harmonic mean of 34.8.", "The mean plasma frequency is 2.07 eV for the majority spin and 0.77 eV for the minority spin, which add in squares. In these sums the two spins have 0.63 and 0.07 states per eV and atom, with root-mean-square velocities of 2.52 and 2.73 × 10⁵ m/s. With one relaxation time, the current's spin polarisation is 76%, in favour of the majority spin."]}, "run_times": {"this_property": ["r²SCAN+rVV10 single point with band energies, 33 runs (7 atoms, 512 k-points, spin-polarised): from 10 s (bands at 48 k-points) to 42 s (bands at 1,026 k-points) on 16 vCPUs (AMD EPYC), summing to 15 min.", "BoltzTraP2, band interpolation and Boltzmann transport, 5 runs (7 atoms, 8 bands): from 4 s (48 irreducible k-points) to 26 s (1,885 irreducible k-points) on 4 vCPUs (AMD EPYC), summing to 50 s.", "BoltzTraP2, band interpolation and Boltzmann transport, 2 runs (7 atoms, 8 bands): 2.8 min (5,271 irreducible k-points) and 24 min (16,422 irreducible k-points) on 32 vCPUs (AMD EPYC).", "Together these used 18 vCPU-hours."]}}